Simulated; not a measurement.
{"formula": "Al2O3", "space_group": "R3m", "property": "electric field gradients and quadrupole couplings", "method": {"name": "r²SCAN", "program": "dft", "known_error": "In our tests on 74 crystals, 83 quadrupole couplings of various elements lay typically 10% from the measured ones, and within 25% four times in five, though small ones can be far off."}, "notes": ["The gradients are for atoms at rest. Vzz is the tensor's principal value of largest size. A coupling is the size of eQVzz/h, for the isotope's tabulated quadrupole moment Q (Stone, IAEA, INDC(NDS)-0833, 2021). A site's number counts its element's sites in the structure's order.", "The remaining notes are on the crystal's structure and ground state.", "The gap in r²SCAN is typically 20 to 30% too narrow, by our tests."], "values": {"sites": {"Al1": {"Vzz_1e21_V_per_m2": 1.14, "asymmetry": 0.0, "Vzz_axis": "along c (towards a neighbouring O)", "isotope": "27Al", "quadrupole_coupling_size_MHz": 4.03, "highest_NQR_line_MHz": 1.21}, "Al2": {"Vzz_1e21_V_per_m2": 1.46, "asymmetry": 0.0, "Vzz_axis": "along c", "isotope": "27Al", "quadrupole_coupling_size_MHz": 5.17, "highest_NQR_line_MHz": 1.55}, "O1": {"Vzz_1e21_V_per_m2": -0.75, "asymmetry": 0.0, "isotope": "17O", "quadrupole_coupling_size_MHz": 0.466, "highest_NQR_line_MHz": 0.14}, "O2": {"Vzz_1e21_V_per_m2": -8.76, "asymmetry": 0.0, "isotope": "17O", "quadrupole_coupling_size_MHz": 5.42, "highest_NQR_line_MHz": 1.63}, "O3": {"Vzz_1e21_V_per_m2": -0.84, "asymmetry": 0.0, "isotope": "17O", "quadrupole_coupling_size_MHz": 0.52, "highest_NQR_line_MHz": 0.156}}}, "structure": {"cell": {"a": 3.003, "c": 17.34}, "sites": [["Al", "3a", 0, 0, 0], ["Al", "3a", 0, 0, 0.5003], ["O", "3a", 0, 0, 0.1112], ["O", "3a", 0, 0, 0.6653], ["O", "3a", 0, 0, 0.8869]], "relaxed_in": "r²SCAN", "starting_structure": "a calculated one from the Alexandria database"}, "ground_state": {"method": "r²SCAN", "program": "dft", "energy_above_hull_meV_per_atom": 107, "magnetic_order": "none"}, "notes_on_the_results": {"notes": ["By Löwdin's projections, Al1's p orbital along the axis of Vzz holds 0.44 electrons, and the two across it 0.38 each on average; Al2's p orbital along the axis of Vzz holds 0.39 electrons, and the two across it 0.42 each on average. These counts move charge from anions to cations, so they compare only between sites with like neighbours, and to about 0.03 electron. In our tests an imbalance of under 0.2 electron followed the gradient poorly.", "The remaining notes are on the crystal's structure and ground state.", "The crystal lies 107 meV per atom above another structure of this formula, a measured one (COD 2300448) in space group R-3c."]}, "run_times": {"this_property": ["r²SCAN single point with electric field gradients (5 atoms, 864 k-points): 8 s on 4 vCPUs (Intel Xeon).", "r²SCAN single point (5 atoms, 864 k-points): 8 s on 4 vCPUs (Intel Xeon).", "Together these used 64 vCPU-seconds."]}}